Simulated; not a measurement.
{"formula": "AgFe2GaTe4", "space_group": "I-42m", "property": "band gap", "method": {"name": "HSE06, without phonons or spin–orbit coupling", "program": "dft", "known_error": "In our tests on 44 magnetic insulators of 3d metals, HSE06 missed the measured gap, mostly an edge of absorption, by 0.7 eV on average, and was usually too wide."}, "notes": ["HSE06 can open a false gap in a magnetic chalcogenide, pnictide or intermetallic compound of V, Cr, Fe, Co or Ni that is really a metal, or make a real gap far too wide: in one of our tests three times the measured one.", "HSE06 with spin–orbit coupling isn't set up here for magnets.", "Spin–orbit coupling, which is left out, may change this gap.", "Coordinates of k are in the reciprocal axes of the conventional cell.", "The remaining notes are on the crystal's structure and ground state.", "r²SCAN's large moments can open a gap in a chalcogenide or pnictide of Fe, Co or Ni that is really a metal, as FeSe is, though a real gap may also be over twice as wide.", "r²SCAN+rVV10 can choose the wrong magnetic order, or give one to a crystal that really has none."], "values": {"band_gap_eV": 1.93, "gap_type": "indirect", "valence_top_at": "zone-boundary point k = (0.5, 0.5, 0)", "conduction_bottom_at": "Γ", "least_direct_gap_eV": 2.07, "least_direct_gap_at": "Γ", "band_gap_with_spin_orbit_eV": null}, "structure": {"cell": {"a": 6.135, "c": 12.218}, "sites": [["Ag", "2a", 0, 0, 0], ["Fe", "4d", 0, 0.5, 0.25], ["Ga", "2b", 0, 0, 0.5], ["Te", "8i", 0.2411, 0.2411, 0.3698]], "relaxed_in": "r²SCAN+rVV10", "starting_structure": "a calculated one from the Materials Project"}, "ground_state": {"method": "r²SCAN+rVV10", "program": "dft", "energy_above_hull_meV_per_atom": 83, "band_gap_eV": 0.31, "band_gap_with_spin_orbit_eV": 0.3, "magnetic_order": "antiferromagnetic"}, "run_times": {"this_property": ["HSE06 single point with band energies (8 atoms, 32 k-points, bands at 6 k-points, spin-polarised): 65 s on 16 vCPUs (AMD EPYC)."]}}